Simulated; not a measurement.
{"formula": "Sr2Cu3Zn5", "space_group": "P-4m2", "property": "relaxed structure and formation energy", "method": {"name": "r²SCAN", "program": "our DFT code", "known_error": "On alloys and other crystals with few anions or none in our tests, it missed measured formation enthalpies by 0.05 eV per atom and volumes by 1.5% on average. Its competing phases and elements may have used any of our builds. Put on one zero, their energies agreed within 0.13 meV per atom in nine of ten, but about one magnetic run in fifty ended in another state."}, "notes": ["A learned potential took the relaxation's first steps, and DFT finished it. No distortion of lower symmetry was looked for, except any that an order of spins or orbitals brings, so the crystal may be unstable against one.", "The hull is built from a list of measured and predicted phases of these elements, in the same method. Most of those were relaxed by a learned potential and then loosely by DFT, which in a few left the potential's cell as it was.", "In our tests the cohesive energies of 22 transition metals missed by 0.4 eV per atom on average, and a compound carries its elements' errors in proportion.", "The states at the Fermi level are averaged over about 0.1 eV.", "A label such as Cu1 counts that element's sites, in the structure's order.", "The formation energy is relative to fcc Sr (ferromagnetic in r²SCAN, unlike the real metal; the moments lower that metal by about 8 meV per Sr atom), fcc Cu and hcp Zn.", "Our list of phases has no other structure of this formula, so none was compared."], "values": {"formation_energy_eV_per_atom": -0.142, "energy_above_hull_meV_per_atom": 68, "cohesive_energy_eV_per_atom": 2.41, "band_gap_eV": 0.0, "states_at_fermi_level_per_eV_per_atom": 0.41, "unenhanced_sommerfeld_coefficient_mJ_per_K2_per_mol_of_atoms": 0.96, "density_g_per_cm3": 6.05, "volume_Å3_per_atom": 19.02, "magnetic_order": "none", "dimensions_of_bonding": 3, "is_polar": false, "nearest_neighbours_Å": {"Cu–Cu": 2.47, "Cu–Zn": 2.47, "Zn–Zn": 2.57, "Sr–Cu": 3.27}, "neighbours": {"Sr": "6 Cu (2 at 3.27 and 4 at 3.29 Å) and 10 Zn (2 at 3.27, 4 at 3.30 and 4 at 3.43 Å)", "Cu1": "4 Cu at 2.47 Å, 4 Zn at 3.05 Å and 4 Sr at 3.27 Å", "Cu2": "2 Cu at 2.47 Å, 3 Zn (2 at 2.47 and 1 at 2.52 Å) and 4 Sr at 3.29 Å", "Zn1": "8 Cu (4 at 2.47 and 4 at 3.05 Å) and 4 Sr at 3.27 Å", "Zn2 and Zn3": "8 Zn (4 at 2.57 and 4 at 3.05 Å) and 4 Sr at 3.43 Å [distorted cuboctahedron]", "Zn4": "1 Cu at 2.52 Å, 4 Zn at 2.57 Å and 4 Sr at 3.30 Å"}, "lowest_mixture_of_other_formulas": [{"formula": "SrCu2Zn3", "space_group": "Cmcm", "share_of_atoms": 0.75, "formation_energy_eV_per_atom": -0.209, "structure_is_from": "Alexandria"}, {"formula": "SrZn2", "space_group": "Imma", "share_of_atoms": 0.15, "formation_energy_eV_per_atom": -0.246, "structure_is_from": "the Materials Project"}, {"formula": "SrCu2Zn", "space_group": "R-3m", "share_of_atoms": 0.1, "formation_energy_eV_per_atom": -0.161, "structure_is_from": "OQMD"}], "energy_above_that_mixture_meV_per_atom": 68}, "structure": {"cell": {"a": 4.308, "c": 10.249}, "sites": [["Sr", "2g", 0, 0.5, 0.2395], ["Cu", "1a", 0, 0, 0], ["Cu", "2g", 0, 0.5, 0.8823], ["Zn", "1b", 0.5, 0.5, 0], ["Zn", "1c", 0.5, 0.5, 0.5], ["Zn", "1d", 0, 0, 0.5], ["Zn", "2g", 0, 0.5, 0.6369]], "relaxed_in": "r²SCAN", "before_relaxation": {"source": "a calculated one from the Alexandria database", "space_group": "P-4m2", "cell": {"a": 4.423, "c": 10.121}, "sites": [["Sr", "2g", 0, 0.5, 0.2396], ["Cu", "1a", 0, 0, 0], ["Cu", "2g", 0, 0.5, 0.883], ["Zn", "1b", 0.5, 0.5, 0], ["Zn", "1c", 0.5, 0.5, 0.5], ["Zn", "1d", 0, 0, 0.5], ["Zn", "2g", 0, 0.5, 0.6351]]}}, "repeats": [{"of": "relaxation and ground state", "report": ["VASP relaxed Sr₂Cu₃Zn₅ again in r²SCAN, from our DFT code's structure but with its own starting spins, with VASP's own PAW files and energies of the elements. Our DFT code's values are in brackets.", "It has space group P-4m2, with a = 4.264 Å (4.308 Å), c = 10.459 Å (10.249 Å), and no atom shifted by more than 0.025 Å within the cell.", "Formation energy: −0.145 eV per atom (−0.142).", "Volume: 19.01 Å³ per atom (19.02).", "Gap: 0.00 eV (0.00)."], "run_times": {"this_calculation": ["The learned potential PET-OMat, finite-difference Hessian to precondition DFT's relaxation, 2 runs (10 atoms): 9 to 26 s each on 4 vCPUs."]}}], "notes_on_the_results": {"notes": ["No lower state came from starting with parallel spins."]}, "run_times": {"relaxation_and_ground_state": ["The learned potential PET-MAD, first guess at the structure, which DFT may not use (10 atoms): 14 s on 4 vCPUs (AMD EPYC).", "Our DFT code, r²SCAN single point, 5 runs (10 atoms): from 19 s (192 k-points, light settings) to 43 s (486 k-points) on 4 vCPUs (Intel Xeon), summing to 2.6 min.", "Our DFT code, r²SCAN relaxation (10 atoms, 196 k-points, 7 steps): 50 s on 4 vCPUs (Intel Xeon).", "Our DFT code, r²SCAN relaxation (10 atoms, 486 k-points, 4 steps): 14 s on 16 vCPUs (AMD EPYC).", "Our DFT code, r²SCAN single point with band energies (10 atoms, 256 k-points, bands at 126 k-points): 22 s on 16 vCPUs (Intel Xeon).", "Together these used 24 vCPU-minutes."]}}